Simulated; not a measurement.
{"formula": "Sc2CrVO6", "space_group": "R3", "property": "lattice thermal conductivity", "of": {"temperature_K": 600}, "method": {"name": "the phonons' Boltzmann equation with three-phonon, four-phonon and isotope scattering but none by spins, and wave-like tunnelling between branches, on forces from r²SCAN+U", "program": "The DFT code, phono3py 4.13 and FourPhonon 1.3, with our own scripts for the force constants", "known_error": "In our test of r²SCAN near 300 K on 44 crystals that are bonded in three dimensions, it lay typically 13% above single crystals' measured values and 50% above polycrystals', and one in ten was off by a factor of 2. None of those was a metal or a magnet, or held hydrogen."}, "notes": ["The crystal is taken as perfectly ordered, and any mixing of its elements on one kind of site, as in a solid solution, would usually lower the conductivity, and greatly if their masses differ widely.", "The conductivity is a mean over directions, for the perfect lattice as it is at 0 K, whether or not that survives to this temperature.", "The force constants were fitted to the forces in 70 randomly displaced supercells, with Born charges found by perturbation theory with PBEsol+U, on the crystal as relaxed in that, with a U of 2.8 eV on Cr and 2.4 eV on V.", "The forces are those of the antiferromagnetic state that was calculated, at 0 K. Heat that the spins carry is left out, and so is their scattering of phonons. That scattering would lower the lattice's part, above all where the spins are disordered. In our test at 300 K, MnF₂, MnO and MnTe, and NiO and Fe₂O₃ with a U, came out at 0.7 to 1.4 times their measured conductivities, but Cr₂O₃ at 3.4 times.", "The strongest bonds set the cubic forces' share, which says little of a loosely held atom.", "The carriers' medians are weighted by the heat that each mode carries, and that of the free path needn't be the product of the other two. These medians follow whichever modes still carry the heat, so more scattering can raise them.", "Branches are counted from the lowest at each wavevector.", "The phonons' mesh has 1,089 wavevectors, and a listed mode's share of the heat is that of all its equivalent wavevectors together. The modes nearest Γ also stand for the longer waves that the mesh misses, so their shares, and those of the lowest frequencies, depend on the mesh.", "Tunnelling between branches is in the conductivity, and is left out of the shares of the heat and of the medians.", "An element's sites are numbered in the order in which the structure lists them.", "The heat capacity and the diffusivity too are the vibrations' alone.", "Wavevectors q are in the reciprocal axes of the conventional cell.", "The remaining notes are on the crystal's structure and ground state.", "In our tests on oxides, the gap in r²SCAN with a U missed measured ones by 0.5 eV on average, and was about as often too wide as too narrow.", "r²SCAN+U can choose the wrong magnetic order, or give one to a crystal that really has none."], "structure": {"cell": {"a": 5.179, "c": 13.837}, "sites": [["Sc", "3a", 0, 0, 0], ["Sc", "3a", 0, 0, 0.4996], ["Cr", "3a", 0, 0, 0.7069], ["V", "3a", 0, 0, 0.2096], ["O", "9b", 0.0454, 0.6912, 0.7779], ["O", "9b", 0.0473, 0.3572, 0.2791]], "relaxed_in": "r²SCAN+U (U = 1 eV on Cr and 1 eV on V)", "starting_structure": "a calculated one from the Alexandria database"}, "values": {"conductivity_W_per_m_K": 6.6, "conductivity_by_axis_W_per_m_K": {"a": 6.9, "b": 6.9, "c": 6.1}, "isotopically_pure_conductivity_W_per_m_K": 6.6, "conductivity_in_100_nm_grains_W_per_m_K": 5.2, "conductivity_by_axis_within_one_100_nm_grain_W_per_m_K": {"a": 5.5, "b": 5.5, "c": 4.8}, "frequency_below_which_heat_is_carried_in_100_nm_grains_cm-1": {"50%": 124, "90%": 286}, "percent_of_heat_by_the_lowest_three_branches_in_100_nm_grains": 73, "lattice_thermal_diffusivity_mm2_per_s": 1.8, "isochoric_heat_capacity_MJ_per_m3_K": 3.58, "heat_carriers": {"median_free_path_nm": 16, "median_speed_km_per_s": 4.1, "median_lifetime_ps": 3.1, "percent_of_heat_capacity_that_carries_half_the_heat": 1.1}, "frequency_below_which_heat_is_carried_cm-1": {"50%": 105, "90%": 266}, "percent_of_heat_by_frequency_cm-1": {"0 to 50": 14, "50 to 100": 32, "100 to 150": 25, "150 to 200": 12, "200 to 250": 5, "250 to 300": 5, "300 to 350": 2, "over 350": 5}, "percent_of_heat_by_branch": {"1": 21, "2": 31, "3": 27, "4": 4, "5": 2, "6": 3, "7 to 30": 13}, "modes_that_carry_the_most_heat": [{"branch": 3, "at": "q = (1/11, 0, 0)", "equivalent_wavevectors": 6, "frequency_cm-1": 59, "speed_km_per_s": 8.6, "lifetime_ps": 16, "percent_of_heat": 7.0}, {"branch": 2, "at": "q = (1/11, 0, 0)", "equivalent_wavevectors": 6, "frequency_cm-1": 30, "speed_km_per_s": 4.4, "lifetime_ps": 32, "percent_of_heat": 3.6}, {"branch": 3, "at": "q = (0, 0, 1/3)", "equivalent_wavevectors": 2, "frequency_cm-1": 62, "speed_km_per_s": 7.6, "lifetime_ps": 18, "percent_of_heat": 2.9}, {"branch": 2, "at": "q = (1/11, 0, 1/3)", "equivalent_wavevectors": 6, "frequency_cm-1": 45, "speed_km_per_s": 4.2, "lifetime_ps": 26, "percent_of_heat": 2.8}, {"branch": 2, "at": "q = (0, 1/11, 1/3)", "equivalent_wavevectors": 6, "frequency_cm-1": 45, "speed_km_per_s": 4.2, "lifetime_ps": 19, "percent_of_heat": 2.1}, {"branch": 3, "at": "q = (1/11, 0, 1/3)", "equivalent_wavevectors": 6, "frequency_cm-1": 84, "speed_km_per_s": 7.8, "lifetime_ps": 5.6, "percent_of_heat": 2.0}, {"branch": 1, "at": "q = (0, 1/11, 1/3)", "equivalent_wavevectors": 6, "frequency_cm-1": 44, "speed_km_per_s": 4.2, "lifetime_ps": 18, "percent_of_heat": 2.0}, {"branch": 3, "at": "q = (1/11, 1/11, 0)", "equivalent_wavevectors": 6, "frequency_cm-1": 101, "speed_km_per_s": 8.4, "lifetime_ps": 5.3, "percent_of_heat": 1.8}], "heat_capacity_weighted_anharmonic_linewidth_percent_of_frequency": 2.9, "cubic_forces_at_classical_thermal_displacements_percent_of_harmonic": 21, "four_phonon_percent_of_heat_carrying_phonons_scattering": 6, "tunnelling_percent_of_conductivity": 11}, "ground_state": {"method": "r²SCAN+U", "program": "dft", "energy_above_hull_meV_per_atom": 36, "magnetic_order": "antiferromagnetic"}, "notes_on_the_results": {"notes": ["The conductivity would be 6% higher without four-phonon scattering, and unchanged in the relaxation-time approximation.", "Our own correction for the longest sound waves, which phono3py's mesh samples poorly, gives 10% of the conductivity.", "The grains' walls are taken to scatter every phonon. The conductivity in grains includes 0.71 W/(m K) of tunnelling, which was calculated again with the walls' scattering added to the modes' widths. The values by axis within one grain include tunnelling.", "Tunnelling isn't calculated again for the mean values without four-phonon scattering and with one isotope of each element, but is held at 0.71 W/(m K).", "By the fitted force constants, the lowest optical mode at Γ is 220 cm⁻¹, moving the atoms mostly along c, with 59% of its kinetic energy on Sc (32% on Sc2 and 27% on Sc1), 25% on V and 14% on Cr; and the lowest mode of the waves that double the cell, at q = (0, 0, 3/2), is 138 cm⁻¹, moving the atoms mostly perpendicular to c, with 39% of its kinetic energy on Sc (31% on Sc1), 30% on O (18% on O2 and 12% on O1) and 30% on Cr. A mode can be low because its atoms are heavy, so these shares needn't show which atom is held most loosely.", "A separate calculation of its harmonic spectrum, by frozen waves, found no imaginary mode at its own wavevectors."]}, "run_times": {"this_property": ["Drawing of randomly displaced supercells: 2 s on 4 vCPUs (AMD EPYC).", "r²SCAN+U single point, 74 runs (spin-polarised): from 31 s (60 atoms, 2×2×2 k-mesh) to 6.9 min (100 atoms, 8 k-points) on 16 vCPUs, summing to 2.0 h.", "PBEsol+U single point, 4 runs (20 atoms, spin-polarised): from 9 s (32 k-points, light settings) to 18 s (49 k-points) on 4 vCPUs (AMD EPYC), summing to 50 s.", "PBEsol+U single point (20 atoms, 196 k-points, spin-polarised): 9 s on 16 vCPUs (AMD EPYC).", "PBEsol+U search for the lowest filling of the orbitals, 2 runs (20 atoms, 16 k-points, spin-polarised, light settings): 6 to 46 s each on 4 vCPUs (AMD EPYC).", "PBEsol+U relaxation (20 atoms, 49 k-points, spin-polarised, 6 steps): 12 s on 16 vCPUs (AMD EPYC).", "PBEsol+U single point with band energies, 2 runs (20 atoms, 196 k-points, spin-polarised): 10 s (bands at 31 k-points) and 18 s (bands at 47 k-points) on 16 vCPUs (AMD EPYC).", "PBEsol+U DFPT permittivity and Born charges with their ground state (20 atoms, 81 k-points, further k-points of its own for the field's response, spin-polarised): 30 s on 16 vCPUs (AMD EPYC).", "phono3py and FourPhonon, phonon Boltzmann transport with three-phonon scattering and randomly sampled four-phonon processes, after a fit of force constants to given forces (10 atoms, 1,089 three-phonon q-points): 4.1 min on 16 vCPUs (AMD EPYC).", "Together these used 33 vCPU-hours."]}}